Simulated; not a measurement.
{"formula": "Ac3Ni2GaO9", "space_group": "P-3m1", "property": "relaxed structure and formation energy", "method": {"name": "r²SCAN+U (U = 2.4 eV on Ni)", "program": "dft", "known_error": "On oxides and halides with a U in our tests, it missed measured formation enthalpies by 0.03 eV per atom and volumes by 1% on average."}, "notes": ["A learned potential took the relaxation's first steps, and DFT finished it. No distortion of lower symmetry was looked for, except any that an order of spins or orbitals brings, so the crystal may be unstable against one.", "The values with spin–orbit coupling rest on a further run, with no atom moved and the spins started along c. All the others leave it out.", "The hull is built from a list of measured and predicted phases of these elements, in the same method. Most of those were relaxed by a learned potential and then loosely by DFT, which in a few left the potential's cell as it was.", "The energies of the metals with a U, and of O₂, F₂ and Cl₂, each have a shift that is fitted to measured formation enthalpies.", "The states at the Fermi level are averaged over about 0.1 eV.", "A label such as Ac1 counts that element's sites, in the structure's order.", "The formation energy is relative to Ni's fitted energy, α-Ga, fcc Ac and O₂'s fitted energy.", "Our list of phases has no other structure of this formula, so none was compared.", "Actinium has no stable isotope, so this crystal is radioactive.", "r²SCAN+U can choose the wrong magnetic order, or give one to a crystal that really has none."], "caution": "Some of these results are doubtful; see the notes after them.", "structure": {"cell": {"a": 5.546, "c": 6.778}, "sites": [["Ni", "2d", "1/3", "2/3", 0.3329], ["Ga", "1a", 0, 0, 0], ["Ac", "1b", 0, 0, 0.5], ["Ac", "2d", "1/3", "2/3", 0.8316], ["O", "3f", 0.5, 0, 0.5], ["O", "6i", 0.1665, 0.8335, 0.1672]], "relaxed_in": "r²SCAN+U (U = 2.4 eV on Ni)", "before_relaxation": {"source": "a calculated one from the Alexandria database", "space_group": "P-3m1", "cell": {"a": 5.59, "c": 6.832}, "sites": [["Ni", "2d", "1/3", "2/3", 0.333], ["Ga", "1a", 0, 0, 0], ["Ac", "1b", 0, 0, 0.5], ["Ac", "2d", "1/3", "2/3", 0.8308], ["O", "3f", 0.5, 0, 0.5], ["O", "6i", 0.1664, 0.8336, 0.167]]}}, "values": {"formation_energy_eV_per_atom": -2.659, "energy_above_hull_meV_per_atom": 12, "band_gap_eV": 0.0, "states_at_fermi_level_per_eV_per_atom": 0.09, "unenhanced_sommerfeld_coefficient_mJ_per_K2_per_mol_of_atoms": 0.22, "density_g_per_cm3": 9.31, "volume_Å3_per_atom": 12.04, "magnetic_order": "ferromagnetic", "kind_of_order_is_decided_in_this_method": true, "net_moment_μB_per_formula_unit": 2.0, "formation_energy_with_spin_orbit_eV_per_atom": -2.654, "band_gap_with_spin_orbit_eV": 0.0, "states_at_fermi_level_with_spin_orbit_per_eV_per_atom": 0.09, "dimensions_of_bonding": 3, "is_polar": false, "nearest_neighbours_Å": {"Ga–O": 1.96, "Ni–O": 1.96, "Ac–O": 2.76}, "neighbours": {"Ni": "6 O at 1.96 Å [NiO₆ octahedron]", "Ga": "6 O at 1.96 Å [GaO₆ octahedron]", "Ac1": "12 O at 2.77 Å [AcO₁₂ cuboctahedron]", "Ac2": "12 O (3 at 2.76, 6 at 2.77 and 3 at 2.78 Å) [AcO₁₂ cuboctahedron]", "O1": "2 Ni at 1.96 Å (180° apart) and 4 Ac (2 at 2.76 and 2 at 2.77 Å)", "O2": "1 Ni at 1.96 Å, 1 Ga at 1.96 Å (Ni–O–Ga 180°) and 4 Ac (3 at 2.77 and 1 at 2.78 Å)"}, "shortest_distances_of_other_pairs_Å": {"Ni–Ac": 3.38, "Ga–Ac": 3.39, "Ac–Ac": 3.91, "Ni–Ga": 3.92, "Ni–Ni": 3.92}, "lowest_mixture_of_other_formulas": [{"formula": "AcNiO3", "space_group": "Pm-3m", "share_of_atoms": 0.667, "formation_energy_eV_per_atom": -2.481, "structure_is_from": "the Materials Project"}, {"formula": "AcGaO3", "space_group": "Pm-3m", "share_of_atoms": 0.333, "formation_energy_eV_per_atom": -3.052, "structure_is_from": "the Materials Project"}], "energy_above_that_mixture_meV_per_atom": 12}, "notes_on_the_results": {"notes": ["Through its 6 O, Ni shares faces with 8 Ac, and corners with 3 Ni (Ni–O–Ni 180°) and 3 Ga. Through its 6 O, Ga shares faces with 8 Ac, and corners with 6 Ni. Through its 12 O, Ac1 shares faces with 6 Ni, 2 Ga and 6 Ac, and corners with 12 Ac. Through its 12 O, Ac2 shares faces with 5 Ni, 3 Ga and 6 Ac, and corners with 12 Ac.", "The Ni ions lie on a symmetry axis and, by a rough count from the net moment, may have their d level partly filled, and no run started from a Jahn–Teller distortion that alternates from ion to ion. So r²SCAN+U could have missed a gap that needs such a distortion, or an order of the orbitals or charges.", "Occupations of the d shells' natural orbitals, out of 1 for each spin, with U = 2.4 eV on Ni: Ni, majority 1.00 × 3, 0.85 × 2 and minority 1.00 × 3, 0.24 × 2.", "The electrons with a U may settle in several states, and this is the lowest that a search found in this cell.", "Its Fermi level lies about 1.5 eV below a gap of about 0.5 eV, with 2 holes between them for every 15 atoms.", "The crystal comes out as a metal with its U, which suits insulators: a U favours moments, and an order of charges or orbitals that would open a gap can be missed."]}, "run_times": {"relaxation_and_ground_state": ["The learned potential PET-OMat, first guess at the structure, which DFT may not use (15 atoms): 7 s on 4 vCPUs (Intel Xeon).", "r²SCAN+U single point, 15 runs (15 atoms): from 22 s (36 k-points, spin-polarised, light settings) to 2.4 min (4×4×4 k-mesh, spin-polarised) on 4 vCPUs (Intel Xeon), summing to 18 min.", "r²SCAN+U single point, 10 runs (spin-polarised): from 10 s (30 atoms, 72 k-points, light settings) to 9.9 min (60 atoms, 96 k-points, light settings) on 16 vCPUs, summing to 16 min.", "r²SCAN+U search for the lowest filling of the orbitals, 2 runs (15 atoms, 18 k-points, spin-polarised, light settings): 22 to 39 s each on 4 vCPUs (Intel Xeon).", "r²SCAN+U relaxation, 2 runs (spin-polarised, 5 steps): 47 s (15 atoms, 288 k-points) and 3.0 min (30 atoms, 144 k-points) on 16 vCPUs.", "r²SCAN+U single point with band energies, 3 runs (15 atoms, 486 k-points, spin-polarised): from 27 s (bands at 15 k-points) to 62 s (bands at 32 k-points) on 16 vCPUs, summing to 2.3 min.", "r²SCAN+U single point with density of states (15 atoms, 135 k-points, 1,080-point k-mesh for the density of states, spin-polarised): 40 s on 16 vCPUs (Intel Xeon).", "r²SCAN+U+SOC single point with density of states (15 atoms, 135 k-points, 1,080-point k-mesh for the density of states): 5.8 min on 16 vCPUs (Intel Xeon).", "Together these used 8.8 vCPU-hours."]}}